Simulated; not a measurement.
{"formula": "Zn2Sn2AsP3", "space_group": "C2", "property": "point defect", "of": {"defect": "As vacancy"}, "method": {"name": "r²SCAN supercell at one k-point, searched from several starting structures in PBEsol, corrected for its size, and set against HSE06's band edges", "program": "VASP 6.6.1, with our DFT code for the band edges and the permittivity, and pydefect 0.10.1 for the correction", "known_error": "Seven anion vacancies' levels were 0.6 eV from measured ones on average; formation energies were 0.5 eV off for Schottky and Frenkel pairs, nearly all in halides, and a like calculation of neutral oxygen vacancies was 0.8 eV off."}, "notes": ["Charges from +3 to −1 were calculated, in a supercell of 48 atoms whose images lie 10.7 Å apart. There, at one mean-value k-point, away from Γ, VASP relaxed twelve defect structures with PBEsol, and then, with r²SCAN, the best at each charge that the defect held. A relaxation stops, often at its first step in the second functional, once it is predicted to gain under 4 meV more in the first or 8 meV in the second, and that gain is counted. One that runs out of steps may have up to 50 meV left. The size correction (after Kumagai and Oba) uses a static permittivity of 13.2 to 13.7 by axis."], "values": {"host_band_gap_eV": 1.39, "stable_charges": [1, 0, -1], "transition_levels": [{"charges": "+1/0", "above_valence_band_eV": 0.59, "below_conduction_band_eV": 0.8}, {"charges": "0/-1", "above_valence_band_eV": 0.89, "below_conduction_band_eV": 0.51}], "formation_energy_with_fermi_level_at_valence_band_top_eV": {"+1": 0.68, "0": 1.27, "-1": 2.16}, "formation_energy_with_fermi_level_in_mid_gap_eV": 1.27, "growth_for_these_energies": {"favours_the_defect": "most", "chemical_potentials_from_elements_at_0_K_eV": {"As": -0.45}, "in_equilibrium_with": ["elemental Sn", "solid ZnSnAs₂ from the Materials Project", "solid ZnSnP₂ from the Materials Project", "solid Zn₃P₂ from the Materials Project"]}, "opposite_growth": {"chemical_potentials_from_elements_at_0_K_eV": {"As": -0.05}, "in_equilibrium_with": ["solid ZnSnP₂ from the Materials Project", "solid SnAs (structure by analogy)", "solid ZnP₂ from the Materials Project"], "adds_to_formation_energy_eV": 0.4}, "unpaired_electrons": {"+1": 0, "0": 1, "-1": 0}, "capture_of_a_carrier": {"charge_before": 1, "captures": "electron", "zero_phonon_line_eV": 0.81, "relaxation_energy_eV": 0.14, "mean_phonon_energy_meV": 26, "huang_rhys_factor": 5.5, "classical_barrier_to_nonradiative_capture_eV": 0.77, "emission_peak_if_radiative_eV": 0.66, "emission_width_at_300_K_eV": 0.21}}, "structure": {"cell": {"a": 12.781, "b": 5.695, "c": 5.71, "beta": 116.55}, "sites": [["Zn", "4c", 0.1293, 0, 0.8695], ["Sn", "4c", 0.1256, 0.512, 0.379], ["As", "2a", 0, 0.229, 0], ["P", "2b", 0, 0.7797, 0.5], ["P", "4c", 0.2501, 0.2582, 0.7693]], "relaxed_in": "r²SCAN", "starting_structure": "a calculated one from the Open Quantum Materials Database"}, "ground_state": {"method": "r²SCAN", "program": "our DFT code", "energy_above_hull_meV_per_atom": 3, "magnetic_order": "none"}, "notes_on_the_results": {"notes": ["Aligned by the mean electrostatic potential, HSE06's valence-band top lies 0.24 eV below r²SCAN's, and its conduction-band bottom 0.16 eV above r²SCAN's, whose gap is 0.99 eV with the supercell's settings. These values leave out spin–orbit coupling, which narrows the ground state's gap by 0.04 eV. Unless it is said below, a deep level stays put while those edges move, so its depth changes by that edge's shift.", "At a charge of +1, its 2 nearest Zn (at first 2.47 Å away) move about 0.35 Å outwards, and its 2 nearest Sn (at first 2.60 Å away) move about 0.3 Å inwards. At a charge of 0, with one unpaired electron and 60% of the atoms' spin on two Sn and two P, its 2 nearest Zn (at first 2.47 Å away) move about 0.35 Å outwards, and its 2 nearest Sn (at first 2.60 Å away) move about 0.35 Å inwards. At a charge of −1, its 2 nearest Zn (at first 2.47 Å away) move about 0.3 Å outwards, and its 2 nearest Sn (at first 2.60 Å away) move about 0.45 Å inwards.", "These energies put the crystal 3 meV per atom above its competing phases of other formulas, which is within the functional's error, so it is taken as level with them, which narrows the chemical potentials' range or fixes them.", "At a charge of +1 the defect can capture an electron from the conduction-band bottom, which frees 0.81 eV. The atoms then move, by 2.4 amu^½ Å in mass-weighted distance, and give 0.14 eV to phonons, so the emission peaks at 0.66 eV. Of that relaxation, 0.02 eV is the correction for the cell's size, mostly for the ions' polarisation beyond it. The motion and its forces are only those within the cell. By the forces that set off that motion, the phonons' mean energy is 26 meV, and so the Huang–Rhys factor is 5.5. That makes the band 0.14 eV wide at half its height in the cold, and 0.21 eV at 300 K. The two states' parabolas cross 0.77 eV up, which is the classical barrier to capture without light. Any error in HSE06's gap passes into these energies. Stiff modes rule the phonons' mean energy, so the Huang–Rhys factor is a lower bound. In our tests in GaN, this method's emission peaks were 0.15 to 0.9 eV too low.", "The remaining notes are on the crystal's structure and ground state.", "At its size, the gap in r²SCAN is typically 20 to 40% too narrow, by our tests, and can be under half the real one."]}, "run_times": {"this_property": ["Our DFT code, r²SCAN single point (8 atoms, 48 k-points): 13 s on 4 vCPUs (Intel Xeon Platinum 8488C).", "Our DFT code, HSE06 single point with band energies (8 atoms, 75 k-points, bands at 3 k-points): 86 s on 16 vCPUs (Intel Xeon).", "Our DFT code, r²SCAN single point with band energies (8 atoms, 5×5×5 k-mesh, bands at 4 k-points): 14 s on 4 vCPUs (Intel Xeon).", "Our DFT code, r²SCAN DFPT Γ-point phonons, permittivity and Born charges with their ground state (8 atoms, 128 k-points, 9×9×9 k-mesh for the density and further k-points of its own for the field's response): 2.2 min on 16 vCPUs (AMD EPYC).", "pydefect, finite-size charge corrections, 12 runs: 2 to 3 s each on 4 vCPUs (AMD EPYC), summing to 30 s.", "Its runs, timed or not, include those on the perfect crystal, and any on an element, but not those behind its hull of competing phases."]}}